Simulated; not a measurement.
{"formula": "Na2TcBr6", "space_group": "P2_1/c", "property": "magnetic ordering temperature, exchange couplings and magnons", "method": {"name": "r²SCAN+rVV10 fit to collinear orders' energies, with a classical Monte Carlo", "program": "The DFT code and UppASD 6.0.2", "known_error": "On insulators in our tests, it came within a quarter of the measured ordering temperature for 8 of 17, and was mostly too high."}, "notes": ["These values belong to the calculated collinear order, which may well not be the real one, and another order would have others.", "The couplings are from the energies of collinear orders, with the relaxed crystal held. 13 runs were made, in cells of up to 36 atoms. The k-meshes have 12 to 24 points.", "The Curie–Weiss temperature is much rougher than an ordering temperature, and can have the wrong sign where couplings compete.", "A coupling's neighbours are the number of such pairs that an atom of its first site has, on average.", "With the same couplings, quantum spins S would have mean-field and Curie–Weiss temperatures (S + 1)/S times as large as these classical ones.", "The remaining notes are on the crystal's structure and ground state.", "Without a U, the gap in r²SCAN+rVV10 of a compound with moments on an open d shell can be several times too narrow.", "r²SCAN+rVV10 can choose the wrong magnetic order, or give one to a crystal that really has none."], "caution": "Some of these results are doubtful; see the notes after them.", "structure": {"cell": {"a": 6.794, "b": 7.207, "c": 11.917, "beta": 123.25}, "sites": [["Na", "4e", 0.2979, 0.0951, 0.7599], ["Tc", "2a", 0, 0, 0], ["Br", "4e", 0.1189, 0.025, 0.2406], ["Br", "4e", 0.2303, 0.7023, 0.0547], ["Br", "4e", 0.3586, 0.1865, 0.057]], "relaxed_in": "r²SCAN+rVV10", "starting_structure": "a calculated one from the Alexandria database"}, "values": {"neel_temperature_K": 6.3, "mean_field_temperature_K": 18, "curie_weiss_temperature_K": -52, "model_keeps_the_order": true, "magnon_bandwidth_meV": null, "mean_spins_with_what_they_induce_μB": {"Tc": 3.0}, "chief_couplings": [{"pair": "Tc–Tc", "distance_Å": 6.79, "neighbours": 2, "spins": "parallel", "J_meV": -1.31}, {"pair": "Tc–Tc", "distance_Å": 6.96, "neighbours": 4, "spins": "opposed", "J_meV": -1.18}, {"pair": "Tc–Tc", "distance_Å": 7.09, "neighbours": 4, "spins": "opposed", "J_meV": -1.08}, {"pair": "Tc–Tc", "distance_Å": 7.21, "neighbours": 2, "spins": "parallel", "J_meV": -0.93}]}, "ground_state": {"method": "r²SCAN+rVV10", "program": "dft", "energy_above_hull_meV_per_atom": 0, "magnetic_order": "antiferromagnetic"}, "notes_on_the_results": {"notes": ["They are fitted to E = −Σ J e·e over pairs of unit vectors, so a positive J favours parallel spins. There are 4 couplings, out to 7.2 Å, which take in those of longer bonds. The fit misses the energies by 0.12 meV per spin, where those energies span 9.1 meV per spin. So large a misfit could hide weak couplings that matter, so the results are rough.", "All of one atom's couplings add up to: Tc +4.55 meV. In such a sum each counts as positive where it favours this order. In the model, parallel spins lie 9.0 meV per spin above this order, with the structure held.", "Cooled in UppASD, the model ends in a spiral or canted state, 0.05 meV per spin below this order. That gain is only 2.1% of the cooled state's energy. In that state the Tc–Tc pairs at 6.79 Å that are parallel in this order have a mean cosine of +0.50, and the Tc–Tc pairs at 6.96 Å that are opposed in this order have a mean cosine of −0.87. That is so near to this order that it counts as the same.", "Couplings that oppose this order cancel 50% of those that favour it. The Monte Carlo's figure is sensitive to errors in that share.", "Since this order isn't stable in the model, it has no magnons."]}, "run_times": {"this_property": ["r²SCAN+rVV10 single point, 13 runs (spin-polarised): from 5 s (18 atoms, 24 k-points) to 25 s (36 atoms, 12 k-points) on 16 vCPUs, summing to 3.6 min.", "UppASD, classical Heisenberg Monte Carlo temperature scan with the model's ground state (2 spins and 12 couplings per cell, supercells of some thousands of spins): 28 s on 16 vCPUs (Intel Xeon).", "Together these used 65 vCPU-minutes."]}}